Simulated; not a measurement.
{"formula": "BiOI", "space_group": "P4/nmm", "property": "the electronic and static permittivities, Born charges and optical vibrations at Γ", "method": {"name": "the dielectric response, starting from the crystal as relaxed in r²SCAN+D3", "program": "our DFT code", "run_in": "r²SCAN+D3", "as_run": ["Our DFT code calculated the response to a field and the vibrations at Γ by perturbation theory in r²SCAN+D3, for the relaxed crystal."], "by_quantity": ["birefringence: r²SCAN+D3, of the electrons alone, at long wavelengths; in size", "refractive index: r²SCAN+D3, of the electrons alone, at long wavelengths"], "in_general": "Perturbation theory gives the electronic permittivity and, except in most magnets, the Born charges. Where it can't take the ground state's functional, another stands in. Harmonic vibrations give the ions' part. Against measurements, r²SCAN's electronic permittivity was typically 5% off (HSE06's 2%), at worst 31% high or 66% low, and the top frequency 3%. Across 120 crystals, r²SCAN's static permittivity was typically 4% off below 20, and 21% above. Our DFT code gives the electrons' response and force constants. A repeat uses VASP. Our own scripts take slopes where runs give only forces or Berry phases, impose symmetry and sum rules, find the modes, and apply Gonze and Lee's formulas."}, "notes": ["Our DFT code calculated the response to a field and the vibrations at Γ by perturbation theory in r²SCAN+D3, for the relaxed crystal."], "values": {"electronic_permittivity": 6.94, "static_permittivity": 58.7, "refractive_index": 2.634, "birefringence": 0.448, "lowest_optical_vibration_at_Γ_in_cm⁻¹": 44, "highest_vibration_at_Γ_without_the_longitudinal_shift_in_cm⁻¹": 449, "highest_vibration_at_Γ_with_the_longitudinal_shift_in_cm⁻¹": 498}, "structure": {"origin_choice": 2, "cell": {"a": 3.99, "c": 9.282}, "sites": [["Bi", "2c", 0.25, 0.25, 0.1314], ["O", "2a", 0.75, 0.25, 0], ["I", "2c", 0.25, 0.25, 0.6699]], "relaxed_in": "r²SCAN+D3", "starting_structure": "a measured one from the Crystallography Open Database"}, "notes_on_the_results": {"notes": ["Electronic permittivity ε∞, with the ions held: 7.70 in the plane of a and b and 5.41 along c, with a mean of 6.94. Well below the gap and above the vibrations, the mean gives a refractive index of 2.634, and the birefringence is 0.448, with the lower index for a field along c.", "Born charges in e, as means over directions: Bi +5.09 (principal values +3.30, +5.99 and +5.99), O −3.35 (principal values −3.87, −3.87 and −2.30), I −1.74 (principal values −2.12, −2.12 and −0.99).", "Static permittivity, with the ions free and the cell held: 83.9 in the plane of a and b and 8.27 along c, with a mean of 58.7. Of the 51.8 that the ions add to the mean, 43.7 comes from the vibration at 44 cm⁻¹ (kinetic energy 61% I and 39% Bi) and 7.07 from that at 244 cm⁻¹ (95% O). The polar vibrations' mean frequency, weighted by what each adds and taken over inverse squares, is 48 cm⁻¹.", "Optical vibrations at Γ, without the longitudinal shift, in cm⁻¹: 44* (×2), 57 (×2), 65 (×2), 90, 96*, 155, 244* (×2), 365, 402 (×2), 449*. Those marked * are infrared-active. The lowest one's kinetic energy is 61% I and 39% Bi, and the highest one's 95% O. With the field that a long polar wave brings, the highest frequency in any direction is 498 cm⁻¹."]}, "run_times": {"this_calculation": ["Our DFT code, r²SCAN+D3 DFPT Γ-point phonons, permittivity and Born charges with their ground state (6 atoms, 100 k-points, further k-points of its own for the field's response): 39 s on 4 vCPUs (AMD EPYC).", "Our DFT code, r²SCAN+D3 DFPT Γ-point phonons with their ground state (6 atoms, 384 k-points): 31 s on 16 vCPUs (Intel Xeon).", "Together these used 11 vCPU-minutes."]}}